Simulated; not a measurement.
{"formula": "MoFeAs2", "space_group": "Pmc2_1", "property": "magnetic ground state among collinear orders", "method": {"name": "r²SCAN", "program": "dft", "known_error": "On metals of V to Ni other than oxides and halides in our tests, it told rightly whether a magnet has a net moment or is an antiferromagnet in 82 of 96, made strong magnets' net moments 14% too large on average, and gave moments to 13 of 22 that have no magnetic order. Its competing phases and elements may have used any of our builds. Put on one zero, their energies agreed within 0.13 meV per atom in nine of ten, but about one magnetic run in fifty ended in another state."}, "notes": ["The moments are spins alone, and a site's is that within a sphere whose radius is about 0.4 of its atom's shortest bond.", "A label such as As1 counts that element's sites, in the structure's order.", "Moments that are too large can reverse the polarisation's sign, as they do in iron.", "r²SCAN puts the magnetic metals Cr, Fe and Co too low in energy beside many of their compounds, so one that has been made can seem unstable, most of all where that element is among its competing phases.", "In our tests r²SCAN made most magnetic metals' net moments too large, a few by over half. A weak moment can be several times too large, and even a large one may not be real."], "caution": "Some of these results are doubtful; see the notes after them.", "structure": {"cell": {"a": 3.38, "b": 6.21, "c": 5.859}, "sites": [["Mo", "2a", 0, 0.0658, 0], ["Fe", "2b", 0.5, 0.4341, 0.0188], ["As", "2a", 0, 0.3321, 0.317], ["As", "2b", 0.5, 0.1851, 0.6967]], "relaxed_in": "r²SCAN", "starting_structure": "a calculated one from the Alexandria database"}, "values": {"magnetic_order": "ferromagnetic", "kind_of_order_is_decided_in_this_method": true, "net_moment_μB_per_formula_unit": 2.33, "magnetisation_T": 0.44, "site_moments_μB": {"Mo": 0.08, "Fe": 2.45, "As1": -0.06, "As2": -0.06}, "spin_polarisation_at_fermi_level_percent": -12, "list_of_orders": [{"order": "parallel spins", "energy_meV_per_magnetic_atom": 0}, {"order": "spins opposed in none of the Fe–Fe pairs at 3.04 Å, half at 6.14 Å and half at 6.21 Å", "energy_meV_per_magnetic_atom": 7.0}, {"order": "spins opposed in none of the Fe–Fe pairs at 3.04 Å, all at 6.14 Å and all at 6.21 Å", "energy_meV_per_magnetic_atom": 21}, {"order": "spins opposed in half of the Fe–Fe pairs at 3.04 Å, half at 6.14 Å and none at 6.21 Å", "energy_meV_per_magnetic_atom": 31}, {"order": "spins opposed in all of the Fe–Fe pairs at 3.04 Å, none at 6.14 Å and all at 6.21 Å", "energy_meV_per_magnetic_atom": 65}]}, "ground_state": {"method": "r²SCAN", "program": "dft", "energy_above_hull_meV_per_atom": 70}, "notes_on_the_results": {"notes": ["By their coarse meshes of k-points, the list's energies can be several meV off.", "The polarisation is averaged over about 0.1 eV, and is negative since it favours the minority spin.", "This is the lowest state found from 14 collinear starts. The list's distances and energies, per Fe, are from rougher runs with fewer k-points, on the structure relaxed from parallel spins. With the two compared states relaxed and with the full k-points, the best other state of short period (spins opposed in none of the pairs at 3.04 Å, all at 6.14 Å and all at 6.21 Å) lies 21 meV per Fe higher. An order that turns over less often, as with two layers up and two down, or unevenly, as with one spin in four, lies closer to parallel spins, at +8.3 meV per Fe with the full k-points, but isn't counted as the best other state. The list leaves out further states, from +34 up."]}}